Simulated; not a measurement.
{"formula": "Rb2TcBr4Cl2", "space_group": "I4/mmm", "property": "magnetic ground state among collinear orders", "method": {"name": "r²SCAN+rVV10", "program": "dft", "known_error": "On insulators without a U in our tests, it told rightly whether a magnet has a net moment or is an antiferromagnet in 124 of 135, missed measured ordered moments by 0.4 μB on average, and gave an order to 9 of 22 that really have none. Its competing phases and elements may have used any of our builds. Put on one zero, their energies agreed within 0.13 meV per atom in nine of ten, but about one magnetic run in fifty ended in another state."}, "notes": ["The moments are spins alone, and a site's is that within a sphere whose radius is about 0.4 of its atom's shortest bond. That holds only a third to three quarters of a 4d or 5d ion's spin.", "Without a U, the gap in r²SCAN+rVV10 of a compound with moments on an open d shell can be several times too narrow."], "caution": "Some of these results are doubtful; see the notes after them.", "values": {"magnetic_order": "antiferromagnetic", "kind_of_order_is_decided_in_this_method": true, "net_moment_μB_per_formula_unit": 0.0, "site_moments_μB": {"Tc": [2.08, -2.08], "Cl": [0.05, -0.05]}, "list_of_orders": [{"order": "the ground state's order (spins opposed in half of the Tc–Tc pairs at 7.22 Å and all at 7.28 Å)", "energy_meV_per_magnetic_atom": -12.4}, {"order": "spins opposed in all of the Tc–Tc pairs at 7.22 Å and none at 7.28 Å", "energy_meV_per_magnetic_atom": -9.7}, {"order": "spins opposed in half of the Tc–Tc pairs at 7.22 Å and half at 7.28 Å", "energy_meV_per_magnetic_atom": -8.7}, {"order": "parallel spins", "energy_meV_per_magnetic_atom": 0}]}, "structure": {"cell": {"a": 7.281, "c": 10.128}, "sites": [["Rb", "4d", 0, 0.5, 0.25], ["Tc", "2a", 0, 0, 0], ["Br", "8h", 0.2447, 0.2447, 0], ["Cl", "4e", 0, 0, 0.2331]], "relaxed_in": "r²SCAN+rVV10", "starting_structure": "a calculated one, made by putting other elements into a structure from the Materials Project or the Crystallography Open Database and relaxing it with the learned potential PET-OMat"}, "ground_state": {"method": "r²SCAN+rVV10", "program": "dft", "energy_above_hull_meV_per_atom": 4}, "notes_on_the_results": {"notes": ["By their coarse meshes of k-points, the list's energies can be several meV off.", "Spins are opposed in half of the Tc–Tc pairs at 7.22 Å and in all at 7.28 Å. The spins form alternating (110) layers, 5.1 Å apart. With its spins parallel, the net moment is 3.00 μB per formula unit, which counts the spin outside the spheres too.", "This is the lowest state found from five collinear starts. The list's distances and energies, per Tc, are from rougher runs with fewer k-points, on the structure relaxed from parallel spins. With the full k-points, and relaxed only where that promised a gain, this state lies 12.3 meV per Tc below parallel spins. Relaxing this order promised next to no gain, so its structure is the one to which the parallel start relaxed. The list leaves out the state without moments, which lies at +1493."]}}